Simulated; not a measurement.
{"formula": "GeO2", "space_group": "P4_2/mnm", "property": "point defect", "of": {"defect": "As on Ge's site"}, "method": {"name": "HSE06 supercell at one k-point, with the atoms relaxed from where r²SCAN left them after a search in PBEsol, and corrected for its size, with r²SCAN's changes of energy in a larger supercell of 234 atoms", "program": "VASP 6.6.1, with our DFT code for the band gap and the permittivities, and pydefect 0.10.1 for the correction", "known_error": "Twenty donors' levels were 0.13 eV from measured ones on average, but the eight deeper than 0.1 eV were 0.3 off and the worst 1.2; those tests had no larger supercell and no relaxation in the hybrid."}, "notes": ["Charges from +1 to −1 were calculated, in a supercell of 96 atoms whose images lie 10.5 Å apart. There, at one mean-value k-point, away from Γ, VASP relaxed nine defect structures with PBEsol, and then, with r²SCAN, the best at each charge that the defect held. A relaxation stops, often at its first step in the second functional, once it is predicted to gain under 4 meV more in the first or 8 meV in the second, and that gain is counted. One that runs out of steps may have up to 50 meV left. The size correction (after Kumagai and Oba) uses a static permittivity of 10.4 to 14.1 by axis.", "Only the nearest neighbours are listed, so longer bonds may be left out.", "The remaining notes are on the crystal's structure and ground state.", "The gap in r²SCAN is typically 20 to 30% too narrow, by our tests."], "caution": "Some of these results are doubtful; see the notes after them.", "structure": {"cell": {"a": 4.411, "c": 2.87}, "sites": [["Ge", "2a", 0, 0, 0], ["O", "4f", 0.306, 0.306, 0]], "relaxed_in": "r²SCAN", "starting_structure": "a measured one from the Crystallography Open Database"}, "values": {"host_band_gap_eV": 3.76, "stable_charges": null, "transition_levels": [{"charges": "+1/-1", "above_valence_band_eV": null, "below_conduction_band_eV": null}]}, "ground_state": {"method": "r²SCAN", "program": "our DFT code", "energy_above_hull_meV_per_atom": 0, "magnetic_order": "none"}, "notes_on_the_results": {"notes": ["VASP then relaxed the perfect cell and four of the defect's structures in HSE06, on the same lattice. The perfect cell's atoms hardly moved. The valence-band top is the perfect cell's highest level, moved by r²SCAN's step from its k-point to the true top. The gap of 3.76 eV is HSE06's by our DFT code on r²SCAN's structure, plus the 0.02 eV by which relaxing widened it at the cell's k-point.", "With r²SCAN, VASP also relaxed the states that are stable or nearly so in a larger supercell, of 234 atoms whose images lie 13.5 Å apart, and corrected them likewise. That changed their energies by −0.01 eV at +1 and −0.04 eV at 0. HSE06 wasn't run in that cell, and its energies at those charges are given the same changes.", "As the Fermi level rises through the gap, the defect's charge seems to go from +1 to −1. (+1/−1) isn't settled: at a charge of 0, the study in r²SCAN, with self-interaction taken out, traps its electron, and the hybrid binds it less than that study does, and by under 0.6 eV if at all, starting from a structure from that study. Whatever that state's energy, the charges +1 and −1 cross 3.73 eV above the valence-band top and 0.03 eV below the conduction-band bottom, so the donor level is at least that deep. The charge of −1 may not be stable at all, since the state at a charge of 0 may lie lower.", "Counting from the valence-band top, the study from r²SCAN's energies, in HSE06's gap of 3.74 eV on r²SCAN's structure, has (+1/0) at 3.30 eV. That study's energy at a charge of 0 isn't plain r²SCAN's, whose self-interaction tends to spread a carrier. The trapped electron's energy is taken from its orbital, as calculated in the same structure without that carrier. Not all of that study's levels are settled.", "At a charge of +1, it has 6 O at 1.82 to 1.86 Å, where Ge had 6 O at 1.87 to 1.91 Å. At a charge of −1, it has 6 O at 2.03 Å, where Ge had 6 O at 1.87 to 1.91 Å.", "The defect's own relaxation in HSE06 gained 0.01 eV at +1 and 0.01 eV at −1. With self-interaction taken out, the study in r²SCAN traps an electron 0.43 eV from the conduction-band bottom, at a charge of 0. Methods can differ by half an eV or more on such a carrier, even on one structure.", "These further numbers aren't settled. A state at a charge of 0 isn't counted, since a carrier is bound less than in r²SCAN with its self-interaction taken out. If it is counted, then by HSE06's own states, at +1, 0 and −1, (+1/0) lies 0.09 eV inside the conduction band.", "No starting structure put a second electron into the first one's distortion, so a state with two may lie lower than any here, which would deepen its level or add one.", "HSE06 often makes so wide a gap too narrow, by a few tenths of an eV or, in the widest, by over 2 eV, so levels may lie further from one edge or both than is given, and one just inside the true gap may be missed."]}, "run_times": {"this_property": ["Our DFT code, r²SCAN single point (6 atoms, 160 k-points): 4 s on 4 vCPUs (AMD EPYC).", "Our DFT code, HSE06 single point (6 atoms, 200 k-points): 10 s on 16 vCPUs (AMD EPYC).", "Our DFT code, r²SCAN single point with band energies (6 atoms, 490 k-points, bands at 4 k-points): 6 s on 4 vCPUs (AMD EPYC).", "Our DFT code, r²SCAN DFPT Γ-point phonons, permittivity and Born charges with their ground state (6 atoms, 250 k-points, 250-point k-mesh for the density and further k-points of its own for the field's response): 24 s on 4 vCPUs (AMD EPYC).", "pydefect, finite-size charge corrections, 18 runs: 2 to 4 s each on 4 vCPUs (AMD EPYC), summing to 53 s.", "Its runs, timed or not, include those on the perfect crystal, and the semilocal search for the defect's structures."]}}